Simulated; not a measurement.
{"formula": "NbV8Al2", "space_group": "C2/m", "property": "relaxed structure and formation energy", "method": {"name": "r²SCAN", "program": "dft", "known_error": "On magnetic metals in our tests, it missed measured formation enthalpies by 0.08 eV per atom and volumes by 2% on average. Its competing phases and elements may have used any of our builds. Put on one zero, their energies agreed within 0.13 meV per atom in nine of ten, but about one magnetic run in fifty ended in another state."}, "notes": ["A learned potential took the relaxation's first steps, and DFT finished it. No distortion of lower symmetry was looked for, except any that an order of spins or orbitals brings, so the crystal may be unstable against one.", "The hull is built from a list of measured and predicted phases of these elements, in the same method. Most of those were relaxed by a learned potential and then loosely by DFT, which in a few left the potential's cell as it was.", "In our tests the cohesive energies of 22 transition metals missed by 0.4 eV per atom on average, and a compound carries its elements' errors in proportion.", "The states at the Fermi level are averaged over about 0.1 eV.", "A label such as V1 counts that element's sites, in the structure's order.", "The formation energy is relative to bcc Nb, bcc V and fcc Al.", "Our list of phases has no other structure of this formula, so none was compared.", "r²SCAN can give a metal moments that are too large, or that the real one lacks, and can choose the wrong order."], "structure": {"cell": {"a": 14.433, "b": 4.222, "c": 5.193, "beta": 89.63}, "sites": [["Nb", "2a", 0, 0, 0], ["V", "4i", 0.0922, 0, 0.4538], ["V", "4i", 0.1789, 0, 0.9275], ["V", "4i", 0.3591, 0, 0.8139], ["V", "4i", 0.4578, 0, 0.2722], ["Al", "4i", 0.2763, 0, 0.3545]], "relaxed_in": "r²SCAN", "before_relaxation": {"source": "a calculated one from the Alexandria database", "space_group": "C2/m", "cell": {"a": 14.463, "b": 4.186, "c": 5.174, "beta": 90.1}, "sites": [["Nb", "2a", 0, 0, 0], ["V", "4i", 0.0922, 0, 0.4581], ["V", "4i", 0.178, 0, 0.9244], ["V", "4i", 0.3574, 0, 0.8195], ["V", "4i", 0.4562, 0, 0.2797], ["Al", "4i", 0.2752, 0, 0.3512]]}}, "values": {"formation_energy_eV_per_atom": -0.098, "energy_above_hull_meV_per_atom": 125, "cohesive_energy_eV_per_atom": 4.73, "band_gap_eV": 0.0, "states_at_fermi_level_per_eV_per_atom": 0.86, "unenhanced_sommerfeld_coefficient_mJ_per_K2_per_mol_of_atoms": 2.03, "density_g_per_cm3": 5.82, "volume_Å3_per_atom": 14.38, "magnetic_order": "antiferromagnetic", "kind_of_order_is_decided_in_this_method": true, "net_moment_μB_per_formula_unit": 0.0, "dimensions_of_bonding": 3, "is_polar": false, "nearest_neighbours_Å": {"V–V": 2.56, "Nb–V": 2.61, "V–Al": 2.63}, "neighbours": {"Nb": "14 V (8 at 2.61 to 2.71 and 6 at 3.09 to 3.13 Å)", "V1": "9 V at 2.62 to 3.02 Å, 3 Al (1 at 2.70 and 2 at 3.01 Å) and 2 Nb at 2.71 and 3.13 Å", "V2": "9 V at 2.56 to 3.07 Å, 1 Nb at 2.61 Å and 3 Al (1 at 2.63 and 2 at 2.65 Å)", "V3": "8 V (7 at 2.56 to 2.78 and 1 at 3.15 Å), 4 Al (1 at 2.68, 2 at 3.01 and 1 at 3.04 Å) and 2 Nb at 3.09 Å", "V4": "2 Nb at 2.61 Å, 11 V at 2.64 to 3.15 Å and 1 Al at 2.65 Å", "Al": "11 V at 2.63 to 3.04 Å and 2 Al at 2.70 Å"}, "lowest_mixture_of_other_formulas": [{"formula": "V3Al", "space_group": "Fm-3m", "share_of_atoms": 0.364, "formation_energy_eV_per_atom": -0.278, "structure_is_from": "our own calculations"}, {"formula": "NbV2Al", "space_group": "Fm-3m", "share_of_atoms": 0.364, "formation_energy_eV_per_atom": -0.335, "structure_is_by_analogy": true}, {"formula": "V", "share_of_atoms": 0.273}], "energy_above_that_mixture_meV_per_atom": 125}, "run_times": {"relaxation_and_ground_state": ["The learned potential PET-OMat, first guess at the structure, which DFT may not use (11 atoms): 9 s on 4 vCPUs (Intel Xeon).", "r²SCAN single point (11 atoms, 72 k-points, spin-polarised): 6.1 min on 4 vCPUs (Intel Xeon).", "r²SCAN single point, 7 runs (11 atoms, 216 k-points, spin-polarised, light settings): 49 s to 3.4 min each on 16 vCPUs, summing to 12 min.", "r²SCAN relaxation, 3 runs (spin-polarised): from 26 s (11 atoms, 240 k-points, 6 steps) to 2.0 min (22 atoms, 135 k-points, 9 steps) on 16 vCPUs, summing to 3.6 min.", "r²SCAN single point (11 atoms, 216 k-points, light settings): 18 s on 4 vCPUs (Intel Xeon).", "r²SCAN single point, 68 runs (spin-polarised): from 10 s (11 atoms, 216 k-points, light settings) to 1.9 min (22 atoms, 288 k-points) on 16 vCPUs, summing to 35 min.", "r²SCAN single point with band energies (22 atoms, 288 k-points, bands at 214 k-points, spin-polarised): 3.8 min on 16 vCPUs (Intel Xeon).", "Together these used 15 vCPU-hours."]}}